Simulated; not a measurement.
{"formula": "Ag3PdF7", "space_group": "Cm", "property": "spin–orbit splittings at the band edges", "method": {"name": "r²SCAN with spin–orbit coupling", "program": "dft", "known_error": "In our tests on 11 semiconductors with no atom heavier than tellurium, r²SCAN's split-off energies were typically 5% under the measured ones (in Carrier and Wei, arXiv:cond-mat/0403409), while its gaps are usually too narrow, and its spin splittings have had only one test against measurement (Sakano et al., arXiv:1205.3005)."}, "notes": ["The bands, and so the gap, were made self-consistent with spin–orbit coupling, with no atom moved.", "Coordinates of k are in the reciprocal axes of the conventional cell.", "The remaining notes are on the crystal's structure and ground state.", "r²SCAN puts Cu's and Ag's filled d levels too high, so such a compound's gap is typically 1 to 2 eV too narrow, and can close."], "caution": "Some of these results are doubtful; see the notes after them.", "values": {"r²SCAN_gap_without_the_coupling_eV": 0.83, "r²SCAN_gap_with_the_coupling_eV": 0.8, "valence_top_at": "near k = (0.46, 0.04, −0.5)", "conduction_bottom_at": "zone-boundary point k = (0.5, 0.5, −0.5)", "valence_spin_splitting_meV": 7, "conduction_spin_splitting_meV": 0, "conduction_spin_splitting_coefficient_α_eV_Å": 0.06}, "structure": {"cell": {"a": 7.78, "b": 7.771, "c": 5.798, "beta": 118.3}, "sites": [["Ag", "2a", 0, 0, 0], ["Ag", "4b", 0.0012, 0.2366, 0.406], ["Pd", "2a", 0.4944, 0, -0.0852], ["F", "2a", 0.3564, 0, 0.1218], ["F", "2a", 0.6437, 0, 0.7268], ["F", "2a", 0.98, 0, 0.602], ["F", "4b", 0.1586, 0.3161, 0.1444], ["F", "4b", 0.3318, 0.1788, 0.6825]], "relaxed_in": "r²SCAN", "starting_structure": "a calculated one from the Alexandria database"}, "ground_state": {"method": "r²SCAN", "program": "dft", "energy_above_hull_meV_per_atom": 29, "magnetic_order": "none"}, "notes_on_the_results": {"notes": ["r²SCAN's gap with the coupling, 0.80 eV, is well under HSE06's with spin–orbit coupling, 1.74, which can make the spin splittings many times too large.", "Without the coupling, neither edge is a threefold level that lies clear of the other bands, so no split-off energy is given.", "Spins at the valence edge: the band's two branches lie 7.1 meV apart. The edge is a valley away from the k-points at which time reversal makes them meet, so it has no linear coefficient. Of such points the band comes nearest to the edge at the zone-boundary point k = (0.5, 0.5, −0.5), 21 meV lower, near which its branches part by 2αk, with α of 0.18 eV Å roughly along [3 0 2] and next to nothing across it.", "Spins at the conduction edge: the band's two branches lie within 1 meV of each other. Near the zone-boundary point k = (0.5, 0.5, −0.5) they part by 2αk, with a linear coefficient α of 0.06 eV Å roughly along [2 1 2] and next to nothing across it. The spins keep mostly to one axis, roughly along [1 −1 2]. Their component along it makes up 98% of their squared length, with each direction of k weighted by its splitting squared. The points that are equivalent to it, or nearly, have other axes, and over them all the share is 67%. Rashba's pattern makes up 37% of the spins' squared length, with the same weights.", "The remaining notes are on the crystal's structure and ground state.", "The crystal's relaxation moved far from the starting structure."]}, "run_times": {"this_property": ["r²SCAN+SOC single point with band energies (11 atoms, 100 k-points, with a search for the band edges over many further k-points): 34 s on 16 vCPUs (AMD EPYC)."]}}